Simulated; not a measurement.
{"formula": "La3Ni6Zn2", "space_group": "Im-3m", "property": "orbital make-up of the electronic states", "method": {"name": "r²SCAN, with Löwdin's projections of the states", "program": "our DFT code", "known_error": "In our tests on 61 crystals, our DFT code and VASP agreed within 0.05 eV on a centre and 1 point on a share nine times in ten, but another choice of orbitals often changes a share by 10 to 60% of itself, and typically moves a centre by 0.1 eV, or by 0.3 for an early metal's d and 0.7 for a metal's p."}, "notes": ["Our DFT code projects the states on free atoms' orbitals, made orthogonal by Löwdin's method, and our own script averages over energy, so counts and shares are approximate.", "A shell's centre is the mean energy of the middle 80% of its filled states, over all its element's atoms, and its marks are the means around their 10% and 90% points. Its count includes its share of the bonds, so a formally empty shell has one too.", "In our tests against measurement (in arXiv:1505.05245 and arXiv:2007.11150), r²SCAN put the d states of Zn and Cd 1.6 to 3.2 eV too high.", "Energies are from the Fermi level, and states are counted down to −12 eV, or −17 for La 5d and Zn 3d. A shell may have gaps between its marks, so its centre is a mean and needn't be a level. Weight in a distant band can pull a mark far out, and the centre too.", "Densities of states are of both spins, and are converged to about 5%, except beside narrow peaks and in dips. Those at the Fermi level are averaged over about 0.1 eV, so beside a steep edge they take in its tail.", "The rest of the states lies in shells that aren't named, such as most elements' outer s, or in no orbital, as between the atoms. Most metals' empty p shells aren't projected on, so their neighbours' counts and shares take in part of that weight.", "The d shell of La is wide enough to take in part of the neighbours' states, so its weight in the filled states and at the Fermi level can be too high.", "The f shell of La is empty in the free atom, so its count is mixed in from other states, and its weight in the filled states and at the Fermi level depends much on the projection."], "values": {"filled_shells": {"La 5d": {"electrons_per_atom": 2.7, "centre_eV": -2.56, "lower_mark_eV": -5.2, "upper_mark_eV": -0.6}, "La 4f": {"electrons_per_atom": 0.2, "centre_eV": -1.93, "lower_mark_eV": -3.6, "upper_mark_eV": -0.6}, "Ni 3d": {"electrons_per_atom": 8.9, "centre_eV": -1.87, "lower_mark_eV": -3.0, "upper_mark_eV": -1.0}, "Zn 3d": {"electrons_per_atom": 9.9, "centre_eV": -7.47, "lower_mark_eV": -7.6, "upper_mark_eV": -7.4}}, "states_at_the_fermi_level_per_eV_per_atom": 0.57, "mean_states_per_eV_per_atom_in_ranges_from_the_fermi_level": {"−1.5 to 0 eV": 1.41, "−0.3 to 0 eV": 0.51, "0 to 0.3 eV": 0.48, "0 to 1.5 eV": 0.7}, "shares_at_the_fermi_level_percent": {"La 5d": 40, "Ni 3d": 29, "La 4f": 4, "the rest": 27}, "states_at_the_fermi_level_per_eV_per_atom_of_its_element": {"La 5d": 0.84, "La 4f": 0.078, "Ni 3d": 0.31, "Zn 3d": 0.009}}, "structure": {"cell": {"a": 9.085}, "sites": [["La", "12e", 0.298, 0, 0], ["Ni", "24h", 0, 0.3365, 0.3365], ["Zn", "8c", 0.25, 0.25, 0.25]], "relaxed_in": "r²SCAN", "starting_structure": "a calculated one from the Alexandria database"}, "ground_state": {"method": "r²SCAN", "program": "our DFT code", "energy_above_hull_meV_per_atom": 26, "magnetic_order": "none"}, "notes_on_the_results": {"notes": ["Within 1.5 eV of the Fermi level the density of states, per eV and atom and averaged over about 0.1 eV, is highest (3.18) at −1.20 eV. It stays above half of that from −2.73 to −0.88 eV, which reaches beyond those 1.5 eV. Within 1.5 eV of the Fermi level it is lowest (0.25) at −0.35 eV."]}, "run_times": {"this_property": ["Our DFT code, r²SCAN single point with density of states (22 atoms, 6×6×6 k-mesh, 10×10×10 k-mesh for the density of states): 24 s on 16 vCPUs (AMD EPYC)."]}}